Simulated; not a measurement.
{"formula": "KMn(SeO4)2", "space_group": "P-1", "property": "lattice thermal conductivity", "of": {"temperature_K": 600}, "method": {"name": "the phonons' Boltzmann equation by relaxation times, with three-phonon and isotope scattering but none by spins, and wave-like tunnelling between branches, on forces from r²SCAN", "program": "The DFT code and phono3py 4.13, with our own scripts for the force constants", "known_error": "In our tests near 300 K, some in PBEsol, crystals that were too anharmonic for this method or had imaginary modes came out at 0.3 to 4 times the measured value."}, "notes": ["The crystal is taken as perfectly ordered, and any mixing of its elements on one kind of site, as in a solid solution, would usually lower the conductivity, and greatly if their masses differ widely.", "The forces are those of the antiferromagnetic state that was calculated, at 0 K. Heat that the spins carry is left out, and so is their scattering of phonons. That scattering would lower the lattice's part, above all where the spins are disordered. In our test at 300 K, MnF₂, MnO and MnTe, and NiO and Fe₂O₃ with a U, came out at 0.7 to 1.4 times their measured conductivities, but Cr₂O₃ at 3.4 times.", "An element's sites are numbered in the order in which the structure lists them.", "Wavevectors q are in the reciprocal axes of the conventional cell.", "The remaining notes are on the crystal's structure and ground state.", "r²SCAN can choose the wrong magnetic order, or give one to a crystal that really has none."], "caution": "Some of these results are doubtful; see the notes after them.", "structure": {"cell": {"a": 4.838, "b": 5.012, "c": 7.95, "alpha": 83.02, "beta": 85.35, "gamma": 68.09}, "sites": [["K", "1a", 0, 0, 0], ["Mn", "1b", 0, 0, 0.5], ["Se", "2i", 0.3846, 0.3709, 0.2958], ["O", "2i", 0.2372, 0.2331, 0.4646], ["O", "2i", 0.2435, 0.7758, 0.6859], ["O", "2i", 0.2788, 0.7183, 0.311], ["O", "2i", 0.3149, 0.3054, 0.1135]], "relaxed_in": "r²SCAN", "starting_structure": "a calculated one from the Materials Project"}, "values": {"conductivity_W_per_m_K": null}, "ground_state": {"method": "r²SCAN", "program": "dft", "energy_above_hull_meV_per_atom": 33, "magnetic_order": "antiferromagnetic"}, "notes_on_the_results": {"notes": ["The conductivity isn't settled, since the fitted force constants give imaginary phonons, among them one of 12i cm⁻¹ at q = (1/2, 1/2, 1/2) (in the Brillouin zone of P-1), with 63% of its kinetic energy on O (24% on O3 and 21% on O2) and 32% on K, so the crystal may be unstable at 0 K in this method, though the error from the fit or the k-points can be as large in a soft mode.", "With the imaginary modes simply left out, phono3py gives 1.1 W/(m K) at 600 K, as a mean over directions, with principal values from 0.64 to 1.6. That is by relaxation times and tunnelling, and without four-phonon scattering. It may be far off, and counts as no value. In our test in DFT, five real crystals with modes of up to 110i cm⁻¹ came out at 0.3 to 1.9 times their measured conductivities.", "In its harmonic spectrum, by frozen waves, a mode at Γ or on the zone's boundary is too soft, beside the calculation's noise, to be sure of its frequency or that it's real.", "The remaining notes are on the crystal's structure and ground state.", "Without a U, the gap in r²SCAN of a compound with moments on an open d shell can be several times too narrow."]}, "run_times": {"this_property": ["Drawing of randomly displaced supercells: 3 s on 4 vCPUs (Intel Xeon).", "r²SCAN single point, 74 runs (spin-polarised): from 18 s (96 atoms, 4 k-points) to 1.8 min (120 atoms, 12 k-points) on 16 vCPUs (AMD EPYC), summing to 49 min.", "PBEsol+U single point, 3 runs (24 atoms, spin-polarised): from 10 s (36 k-points) to 24 s (112 k-points) on 16 vCPUs (AMD EPYC), summing to 44 s.", "PBEsol+U single point, 2 runs (24 atoms, 18 k-points, spin-polarised, light settings): 15 to 21 s each on 4 vCPUs (AMD EPYC).", "PBEsol+U search for the lowest filling of the orbitals, 2 runs (24 atoms, 8 k-points, spin-polarised, light settings): 11 to 12 s each on 4 vCPUs (AMD EPYC).", "PBEsol+U relaxation (24 atoms, 36 k-points, spin-polarised, 9 steps): 24 s on 16 vCPUs (AMD EPYC).", "PBEsol+U single point with band energies, 2 runs (24 atoms, 112 k-points, spin-polarised): 25 s (bands at 46 k-points) and 36 s (bands at 125 k-points) on 16 vCPUs (AMD EPYC).", "PBEsol+U DFPT permittivity and Born charges with their ground state (24 atoms, 64 k-points, further k-points of its own for the field's response, spin-polarised): 72 s on 16 vCPUs (AMD EPYC).", "phono3py, harmonic phonons, after a fit of force constants to given forces (12 atoms, 693 q-points): 2.9 min on 16 vCPUs (AMD EPYC).", "phono3py, phonon Boltzmann transport by relaxation times with three-phonon scattering, after a fit of force constants to given forces (12 atoms, 693 q-points): 5.6 min on 16 vCPUs (AMD EPYC).", "Together these used 16 vCPU-hours."]}}